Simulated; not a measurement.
{"formula": "LiMg2RuH7", "space_group": "P6_3/mmc", "property": "point defect", "of": {"defect": "Li vacancy"}, "method": {"name": "DD-RSH-CAM supercell at one k-point, with the atoms held where r²SCAN left them after a search in PBEsol, and corrected for its size", "program": "VASP 6.6.1, with our DFT code for the band gap and the permittivities, and pydefect 0.10.1 for the correction"}, "notes": ["Charges from +3 to −1 were calculated, in a supercell of 88 atoms whose images lie 9.4 Å apart. There, at one mean-value k-point, away from Γ, VASP relaxed 14 defect structures with PBEsol, and then, with r²SCAN, the best at each charge that the defect held. A relaxation stops, often at its first step in the second functional, once it is predicted to gain under 4 meV more in the first or 8 meV in the second, and that gain is counted. One that runs out of steps may have up to 50 meV left. The size correction (after Kumagai and Oba) uses a static permittivity of 6 to 22 by axis.", "The remaining notes are on the crystal's structure and ground state.", "The gap in r²SCAN is typically 20 to 30% too narrow, by our tests."], "caution": "Some of these results are doubtful; see the notes after them.", "structure": {"cell": {"a": 4.676, "c": 10.605}, "sites": [["Li", "2b", 0, 0, 0.25], ["Mg", "4f", "1/3", "2/3", 0.0755], ["Ru", "2a", 0, 0, 0], ["H", "2c", "1/3", "2/3", 0.25], ["H", "12k", 0.1658, 0.3316, 0.5951]], "relaxed_in": "r²SCAN", "starting_structure": "a measured one, of the deuterated compound, from the Crystallography Open Database"}, "values": {"host_band_gap_eV": 6.05, "stable_charges": [3, -1], "transition_levels": [{"charges": "+3/-1", "above_valence_band_eV": 2.74, "below_conduction_band_eV": 3.31}]}, "ground_state": {"method": "r²SCAN", "program": "our DFT code", "energy_above_hull_meV_per_atom": 0, "magnetic_order": "none"}, "notes_on_the_results": {"notes": ["VASP then ran DD-RSH-CAM on five of the defect's structures and on the perfect cell, with the atoms held. Those are the states that were stable in r²SCAN or might become so, and the hybrid hasn't tested any other charge. The valence-band top is the perfect cell's highest level, moved by r²SCAN's step from its k-point to the true top, and the gap of 6.0 eV is DD-RSH-CAM's by our DFT code. DD-RSH-CAM's share of exact exchange falls from 100% at short range to 25% at long range, which is the inverse of the crystal's electronic permittivity, and is half way between at 0.4 Å. Where a band edge is made of d levels whose shell isn't full, DD-RSH-CAM's gap can be far too wide: by 1 to 3 eV in the monoxides from MnO to NiO (Liu et al., 2020, J. Phys.: Condens. Matter 32, 015502). In our tests it is 0.7 eV too wide in TiO₂, whose shell is empty, and in LiCoO₂, whose cobalt has no moment, it is 6.5 eV where HSE06 gives 4.2.", "As the Fermi level rises through the gap, the defect's charge goes from +3 to −1. (+3/−1) lies 2.74 eV above the valence-band top and 3.31 eV below the conduction-band bottom. It takes more than one electron at once (negative U), and there the charge +2 lies 0.45 eV higher, +1 lies 0.66 eV higher and 0 lies 0.95 eV higher.", "Counting from the valence-band top, the study from r²SCAN's energies, in HSE06's gap of 4.5 eV, has (+3/−1) at 1.90 eV. That puts (+3/−1) 2.64 eV below HSE06's conduction-band bottom.", "At a charge of −1, its 6 nearest H (at first 2.12 Å away) move by under 0.05 Å on average. At a charge of +3, one H atom nearby moves 2.6 Å, into the empty site, and then has 1 Ru at 1.65 Å and 3 H at 1.79 to 1.96 Å, while one other H atom moves 2.3 Å towards the site.", "At a charge of +3 it has in effect become H on Li's site beside a vacancy of H. No barrier to that change was calculated, so a plain vacancy may persist, with other levels. Only the nearest neighbours are listed, so longer bonds may be left out."], "on_the_method": {"known_error": "This sort of defect wasn't checked systematically, but donors' levels deeper than 0.1 eV were 0.4 eV from measured ones on average, and anion vacancies' 0.2 eV."}}, "run_times": {"this_property": ["Our DFT code, r²SCAN DFPT permittivity and Born charges with their ground state (22 atoms, 75 k-points, further k-points of its own for the field's response): 11 s on 16 vCPUs (AMD EPYC).", "Our DFT code, RPA@r²SCAN dielectric matrix at one q-point with its ground state (22 atoms, 4 k-points, 838 empty bands, 150 eV screening cutoff): 17 s on 16 vCPUs (Intel Xeon).", "Our DFT code, DD-RSH-CAM single point (22 atoms, 32 k-points): 37 s on 16 vCPUs (Intel Xeon).", "Our DFT code, DD-RSH-CAM's screened stand-in single point with band energies (22 atoms, 32 k-points, bands at 1 k-point): 37 s on 16 vCPUs (Intel Xeon).", "Our DFT code, r²SCAN single point (22 atoms, 75 k-points): 7 s on 4 vCPUs (Intel Xeon).", "Our DFT code, HSE06 single point with band energies (22 atoms, 32 k-points, bands at 1 k-point): 15 s on 16 vCPUs (Intel Xeon).", "Our DFT code, r²SCAN single point with band energies (22 atoms, 108 k-points, bands at 4 k-points): 9 s on 4 vCPUs (Intel Xeon).", "Our DFT code, r²SCAN DFPT Γ-point phonons, permittivity and Born charges with their ground state (22 atoms, 75 k-points, further k-points of its own for the field's response): 27 s on 16 vCPUs (AMD EPYC).", "pydefect, finite-size charge corrections, 20 runs: 2 to 4 s each on 4 vCPUs, summing to 56 s.", "Its runs, timed or not, include those on the perfect crystal, and the semilocal search for the defect's structures."]}}